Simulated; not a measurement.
{"formula": "Tc2As3", "space_group": "P-1", "property": "plasma frequency and Fermi velocity", "method": {"name": "r²SCAN", "program": "Our DFT code and BoltzTraP2 26.3.1", "known_error": "In our tests on 28 metals, its plasma frequencies missed the measured ones by 13% in the median and were mostly too high, most of all in the magnets Fe and FeSn, at 1.7 and 2.6 times the measured."}, "notes": ["BoltzTraP2 interpolated the bands from 962 irreducible k-points. The sums over the Fermi surface are at 300 K, without spin–orbit coupling. The plasma frequency is Drude's, unscreened. All electrons are taken to have one mean free path λ, which isn't calculated. Correlations that make electrons heavier are left out."], "structure": {"cell": {"a": 6.653, "b": 6.635, "c": 8.006, "alpha": 95.53, "beta": 101.72, "gamma": 104.57}, "sites": [["Tc", "2i", 0.0302, 0.3634, 0.3649], ["Tc", "2i", 0.1314, 0.0726, 0.8662], ["Tc", "2i", 0.4145, 0.9246, 0.1426], ["Tc", "2i", 0.4102, 0.6254, 0.6251], ["As", "2i", 0.0453, 0.7069, 0.9641], ["As", "2i", 0.128, 0.3468, 0.6789], ["As", "2i", 0.2369, 0.0924, 0.3486], ["As", "2i", 0.2645, 0.935, 0.6156], ["As", "2i", 0.3589, 0.6264, 0.315], ["As", "2i", 0.4668, 0.3085, 0.0486]], "relaxed_in": "r²SCAN", "starting_structure": "a measured one from the Crystallography Open Database"}, "values": {"plasma_frequency_eV": 1.29, "rms_fermi_velocity_1e5_m_per_s": 1.85, "resistivity_times_mean_free_path_1e-16_ohm_m2": 59.5, "lowest_plasma_frequency_eV": 0.86, "highest_plasma_frequency_eV": 1.67, "resistivity_times_mean_free_path_along_best_axis_1e-16_ohm_m2": 37.6, "resistivity_times_mean_free_path_along_worst_axis_1e-16_ohm_m2": 117}, "ground_state": {"method": "r²SCAN", "program": "our DFT code", "energy_above_hull_meV_per_atom": 0, "magnetic_order": "none"}, "notes_on_the_results": {"notes": ["The plasma frequency is 1.67 eV at 22° from [01−1], 1.21 at 16° from [110] and 0.86 at 15° from [1−1−1], with a root mean square of 1.29. On their own k-mesh, these sums have 0.31 states per eV and atom at the Fermi level.", "The resistivity times λ is 37.6 × 10⁻¹⁶ Ω m² at 21° from [01−1], 65.6 at 18° from [110] and 117 at 15° from [1−1−1], with a harmonic mean of 59.5.", "The remaining notes are on the crystal's structure and ground state.", "An estimate puts this formula's other structure higher. It rests on a stored DFT result in VASP's r²SCAN, shifted by a fit to the scale of our DFT code's r²SCAN. Only the shift depends on a structure that a learned potential relaxed."]}, "run_times": {"this_property": ["Our DFT code, r²SCAN single point with band energies, 5 runs (20 atoms, 144 k-points): from 47 s (bands at 123 k-points) to 2.0 min (bands at 962 k-points) on 16 vCPUs (AMD EPYC), summing to 6.8 min.", "BoltzTraP2, band interpolation and Boltzmann transport, 3 runs (20 atoms, 6 bands): from 3 s (123 irreducible k-points) to 5 s (962 irreducible k-points) on 4 vCPUs (AMD EPYC), summing to 11 s.", "Together these used 1.8 vCPU-hours."]}}